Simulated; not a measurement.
{"material": "Zr(0001) on SrHfO₃(001) (orthorhombic perovskite structure)", "family": "metal films on oxides and halides", "design": {"metal": "Zr(0001)", "substrate": "SrHfO3(001)"}, "interface": "Zr(0001) on SrHfO₃(001) (orthorhombic perovskite structure)", "metal_structure": "hcp", "model": "A clean film on a clean face, at 0 K. It is strained to a common cell with at least six of its atoms to a layer, and never to a smaller one or a multiple of that, even where the two lattices match, so it usually meets the face at many different sites. The work of adhesion is the work to part them, or twice the metal's surface energy if that is less. The contact angle follows from it by the Young–Dupré equation.", "method": "r²SCAN+rVV10 with PAW at 450 eV, in the DFT code. The learned potential PET-MAD searched for the face's reconstruction and the film's placing, and DFT relaxed the lowest that it found, with the ceramic's lower half held and the film's outer layers rigid. There is no dipole correction. Each material's crystal and surface energy, and an insulator's band edges, were calculated once beforehand, and aren't among this design's timed runs.", "check_against_measurements": {"summary": "The work of adhesion was compared with published wetting, mostly read at second hand (Harding 1970, Ogino 1973, Li 1992, Gladkikh 2015, and others). Nearly all is of liquid drops, whose works were divided by 0.78, the median ratio of the liquids' measured tensions to the calculated surface energies. On 46 pairs, changes were 0.73 J/m² off, against 0.84 for predicting none, but changes of substrate alone were no better than predicting none, and Fe, Co and Ni on silica came out about 1 J/m² too low. So the least change is supported only for a change of metal. A single contact angle, fitted to all pairs, does better, at 0.60. Pairs that reacted in the laboratory were left out, though some are allowed here, such as Ti on MgO. The angle was not scored, and the height and the barrier are unchecked. Three pairs that were found later, on Y₂O₃ and BaTiO₃, were missed by 0.4 to 0.6 J/m², and leave those figures nearly as they are. Only 16 of the listed crystals were compared, so the rest are unchecked, as are films of Sb, Bi and compounds.", "properties": {"work of adhesion": {"bar": "missed, with an error in a change of 0.73 J/m² where at most 0.45 was allowed, and 73% of signs right where 80% were needed", "least_change_taken_as_resolved": "0.8 J/m²"}}, "failed": {"a work of adhesion's change between two substrates": "an error in a change of 0.68 J/m², against a bar of 0.45 and 0.60 for predicting no change"}}, "warnings": ["A barrier below about 1 eV may be no barrier at all, since r²SCAN's Fermi level stops near its own conduction edge, which lies up to 0.8 eV below HSE06's."], "caution": "Some of these results are doubtful; see the notes after them.", "work_of_adhesion_J_per_m2": 2.11, "work_to_part_J_per_m2": 2.11, "work_to_part_before_sides_relax_J_per_m2": 3.75, "work_to_part_by_PET_MAD_J_per_m2": 1.84, "given_back_as_sides_relax_J_per_m2": {"film": 0.13, "ceramic": 1.51}, "contact_angle_degrees": 85, "metal_surface_energy_J_per_m2": 1.95, "ceramic_surface_energy_mean_of_both_faces_J_per_m2": 1.63, "first_layer_above_highest_ceramic_atom_angstrom": 1.34, "first_layer_to_nearest_ceramic_atom": {"Zr–O": {"least_angstrom": 2.22, "mean_angstrom": 2.36, "film_atoms": 10, "film_atoms_near_the_least": 10, "near_means_within_angstrom": 0.35}, "Zr–Sr": {"least_angstrom": 3.1, "mean_angstrom": 3.79, "film_atoms": 10, "film_atoms_near_the_least": 3, "near_means_within_angstrom": 0.35}, "Zr–Hf": {"least_angstrom": 3.03, "mean_angstrom": 3.67, "film_atoms": 10, "film_atoms_near_the_least": 4, "near_means_within_angstrom": 0.35}}, "in_the_top_angstrom_of_a_cell_of_the_bare_face": "4 O, 2 Sr and 2 Hf", "area_angstrom2": 94.1, "film_principal_strains": [0.0322, 0.0069], "angle_as_laid_between_film_shortest_in_plane_bond_and_face_shortest_repeat_degrees": 29.4, "k_mesh": [5, 2, 1], "electron_barrier_with_HSE06_edges_eV": 0.7, "ceramic_HSE06_gap_on_its_mesh_eV": 5.88, "barrier_range_over_the_middle_atoms_eV": 0.46, "barrier_definition": "The bulk's HSE06 conduction edge, lined up on the electrostatic potential at the slab's middle atoms, less the slab's r²SCAN+rVV10 Fermi level. The range is the span of those atoms' line-ups. That span is between single sites of a thin, relaxed slab, and isn't the mean's error. In 173 test designs the innermost atoms alone moved the mean by at most about 0.25 eV.", "bulk_HSE06_and_r2SCAN_edges_seconds_on_16_CPUs": 79, "crystals": ["SrHfO₃ is indexed in Pnma, with a = 5.781 Å, b = 8.139 Å, c = 5.754 Å, as DFT relaxed it. It started from the Materials Project's entry mp-3378, which PET-MAD relaxed first."], "structure_relaxed_by_PET_MAD": {"cell_angstrom": [[5.781, 0.0, 0.0], [0.0, 16.279, 0.0], [0.0, 0.0, 31.172]], "elements": ["O", "O", "O", "O", "O", "O", "Sr", "Sr", "Hf", "Hf", "Hf", "Hf", "Sr", "Sr", "O", "O", "O", "O", "O", "O", "O", "O", "O", "O", "O", "O", "Sr", "Sr", "Hf", "Hf", "Hf", "Hf", "Sr", "Sr", "O", "O", "O", "O", "O", "O", "O", "O", "O", "O", "O", "O", "Sr", "Sr", "Hf", "Hf", "Hf", "Hf", "Sr", "Sr", "O", "O", "O", "O", "O", "O", "O", "O", "O", "O", "O", "O", "Sr", "Sr", "Hf", "Hf", "Hf", "Hf", "Sr", "Sr", "O", "O", "O", "O", "O", "O", "Zr", "Zr", "Zr", "Zr", "Zr", "Zr", "Zr", "Zr", "Zr", "Zr", "Zr", "Zr", "Zr", "Zr", "Zr", "Zr", "Zr", "Zr", "Zr", "Zr", "Zr", "Zr", "Zr", "Zr", "Zr", "Zr", "Zr", "Zr", "Zr", "Zr", "Zr", "Zr", "Zr", "Zr", "Zr", "Zr", "Zr", "Zr", "Zr", "Zr"], "positions_angstrom": [[3.882, 8.093, 5.5], [3.882, 16.233, 5.5], [3.882, 4.115, 5.5], [3.882, 12.255, 5.5], [0.201, 2.034, 6.038], [0.201, 10.174, 6.038], [2.731, 6.104, 6.349], [2.731, 14.244, 6.349], [5.54, 0.048, 6.476], [5.54, 8.187, 6.476], [5.539, 4.021, 6.476], [5.539, 12.161, 6.476], [2.749, 2.035, 6.189], [2.749, 10.174, 6.189], [0.145, 6.104, 6.472], [0.145, 14.243, 6.472], [1.655, 3.899, 7.608], [1.655, 12.039, 7.608], [1.655, 0.17, 7.608], [1.655, 8.309, 7.608], [4.643, 0.25, 8.194], [4.643, 8.389, 8.194], [4.643, 3.819, 8.194], [4.643, 11.958, 8.194], [3.046, 6.104, 8.876], [3.046, 14.244, 8.876], [0.161, 2.034, 9.342], [0.161, 10.174, 9.342], [2.835, 16.262, 9.261], [2.835, 8.123, 9.261], [2.835, 4.086, 9.261], [2.835, 12.225, 9.261], [5.63, 6.104, 9.324], [5.63, 14.243, 9.324], [2.79, 2.035, 9.632], [2.79, 10.174, 9.632], [1.257, 4.371, 10.546], [1.257, 12.51, 10.546], [1.257, 7.838, 10.546], [1.257, 15.977, 10.546], [4.104, 7.924, 11.02], [4.108, 16.058, 10.978], [4.103, 4.28, 11.02], [4.108, 12.423, 10.981], [5.83, 2.042, 11.893], [5.829, 10.164, 11.894], [2.771, 6.104, 12.203], [2.768, 14.242, 12.114], [5.769, 16.262, 12.138], [5.764, 8.126, 12.188], [5.764, 4.08, 12.186], [5.77, 12.223, 12.138], [2.973, 2.056, 12.164], [2.974, 10.152, 12.164], [0.056, 6.103, 12.536], [0.02, 14.242, 12.504], [1.555, 3.862, 13.615], [1.616, 12.053, 13.496], [1.611, 0.147, 13.5], [1.556, 8.341, 13.616], [4.551, 0.32, 13.796], [4.49, 8.384, 13.901], [4.485, 3.814, 13.896], [4.555, 11.884, 13.799], [2.915, 6.103, 14.716], [3.129, 14.242, 14.682], [5.972, 1.993, 14.889], [5.976, 10.21, 14.889], [3.008, -0.034, 15.026], [2.938, 8.138, 15.202], [2.936, 4.066, 15.196], [3.01, 12.239, 15.024], [5.83, 6.106, 14.977], [5.912, 14.244, 14.971], [2.646, 1.984, 15.487], [2.65, 10.222, 15.486], [1.326, 4.513, 16.724], [1.559, 12.671, 16.523], [1.321, 7.708, 16.723], [1.561, 15.809, 16.527], [8.788, 4.555, 18.21], [5.812, 3.054, 18.06], [8.785, 7.668, 18.218], [5.921, 6.102, 18.102], [8.777, 10.822, 17.686], [5.812, 9.153, 18.061], [8.702, 14.24, 17.659], [5.708, 12.418, 17.927], [8.778, 17.662, 17.688], [5.71, 16.067, 17.928], [4.896, 4.515, 20.592], [7.712, 2.79, 20.48], [4.899, 7.696, 20.592], [7.709, 6.106, 20.6], [4.757, 10.925, 20.469], [7.71, 9.426, 20.48], [4.785, 14.245, 20.397], [7.742, 12.625, 20.425], [4.76, 17.565, 20.474], [7.743, 15.866, 20.427], [8.749, 4.484, 23.103], [5.858, 2.857, 23.103], [8.749, 7.74, 23.103], [5.858, 6.112, 23.103], [8.749, 10.996, 23.103], [5.858, 9.368, 23.103], [8.749, 14.252, 23.103], [5.858, 12.624, 23.103], [8.749, 17.507, 23.103], [5.858, 15.88, 23.103], [4.895, 4.485, 25.672], [7.785, 2.857, 25.672], [4.895, 7.74, 25.672], [7.785, 6.112, 25.672], [4.895, 10.996, 25.672], [7.785, 9.368, 25.672], [4.895, 14.252, 25.672], [7.785, 12.624, 25.672], [4.895, 17.507, 25.672], [7.785, 15.88, 25.672]]}, "structure_relaxed_by_DFT": {"cell_angstrom": [[5.781, 0.0, 0.0], [0.0, 16.279, 0.0], [0.0, 0.0, 31.172]], "elements": ["O", "O", "O", "O", "O", "O", "Sr", "Sr", "Hf", "Hf", "Hf", "Hf", "Sr", "Sr", "O", "O", "O", "O", "O", "O", "O", "O", "O", "O", "O", "O", "Sr", "Sr", "Hf", "Hf", "Hf", "Hf", "Sr", "Sr", "O", "O", "O", "O", "O", "O", "O", "O", "O", "O", "O", "O", "Sr", "Sr", "Hf", "Hf", "Hf", "Hf", "Sr", "Sr", "O", "O", "O", "O", "O", "O", "O", "O", "O", "O", "O", "O", "Sr", "Sr", "Hf", "Hf", "Hf", "Hf", "Sr", "Sr", "O", "O", "O", "O", "O", "O", "Zr", "Zr", "Zr", "Zr", "Zr", "Zr", "Zr", "Zr", "Zr", "Zr", "Zr", "Zr", "Zr", "Zr", "Zr", "Zr", "Zr", "Zr", "Zr", "Zr", "Zr", "Zr", "Zr", "Zr", "Zr", "Zr", "Zr", "Zr", "Zr", "Zr", "Zr", "Zr", "Zr", "Zr", "Zr", "Zr", "Zr", "Zr", "Zr", "Zr"], "positions_angstrom": [[3.882, 8.093, 5.5], [3.882, 16.233, 5.5], [3.882, 4.115, 5.5], [3.882, 12.255, 5.5], [0.201, 2.034, 6.038], [0.201, 10.174, 6.038], [2.731, 6.104, 6.349], [2.731, 14.244, 6.349], [5.54, 0.048, 6.476], [5.54, 8.187, 6.476], [5.539, 4.021, 6.476], [5.539, 12.161, 6.476], [2.749, 2.035, 6.189], [2.749, 10.174, 6.189], [0.145, 6.104, 6.472], [0.145, 14.243, 6.472], [1.655, 3.899, 7.608], [1.655, 12.039, 7.608], [1.655, 0.17, 7.608], [1.655, 8.309, 7.608], [4.643, 0.25, 8.194], [4.643, 8.389, 8.194], [4.643, 3.819, 8.194], [4.643, 11.958, 8.194], [3.046, 6.104, 8.876], [3.046, 14.244, 8.876], [0.161, 2.034, 9.342], [0.161, 10.174, 9.342], [2.835, 16.262, 9.261], [2.835, 8.123, 9.261], [2.835, 4.086, 9.261], [2.835, 12.225, 9.261], [5.63, 6.104, 9.324], [5.63, 14.243, 9.324], [2.79, 2.035, 9.632], [2.79, 10.174, 9.632], [1.257, 4.371, 10.546], [1.257, 12.51, 10.546], [1.257, 7.838, 10.546], [1.257, 15.977, 10.546], [4.102, 7.91, 10.973], [4.118, 16.014, 10.936], [4.101, 4.3, 10.972], [4.118, 12.473, 10.936], [5.794, 2.041, 11.823], [5.794, 10.169, 11.824], [2.76, 6.104, 12.188], [2.734, 14.244, 12.103], [5.75, 16.264, 12.147], [5.748, 8.135, 12.187], [5.748, 4.074, 12.187], [5.75, 12.224, 12.147], [2.964, 2.078, 12.207], [2.964, 10.13, 12.206], [0.047, 6.105, 12.485], [0.043, 14.244, 12.52], [1.545, 3.836, 13.555], [1.61, 12.032, 13.453], [1.608, 0.178, 13.454], [1.546, 8.374, 13.555], [4.536, 0.366, 13.752], [4.476, 8.382, 13.855], [4.474, 3.828, 13.854], [4.538, 11.845, 13.754], [2.808, 6.105, 14.637], [3.166, 14.244, 14.591], [5.946, 2.03, 14.911], [5.947, 10.18, 14.911], [2.977, -0.027, 14.981], [2.9, 8.127, 15.183], [2.899, 4.083, 15.183], [2.978, 12.237, 14.981], [5.882, 6.104, 14.946], [5.879, 14.244, 15.039], [2.644, 1.984, 15.4], [2.646, 10.227, 15.4], [1.352, 4.47, 16.623], [1.61, 12.707, 16.489], [1.351, 7.742, 16.624], [1.611, 15.782, 16.49], [8.771, 4.522, 18.218], [5.762, 3.035, 18.053], [8.77, 7.691, 18.218], [5.923, 6.106, 18.047], [8.738, 10.896, 17.695], [5.762, 9.177, 18.054], [8.674, 14.244, 17.716], [5.796, 12.332, 17.985], [8.739, 17.593, 17.696], [5.797, 16.157, 17.985], [4.942, 4.544, 20.545], [7.684, 2.686, 20.405], [4.943, 7.667, 20.544], [7.678, 6.106, 20.548], [4.719, 10.879, 20.448], [7.684, 9.526, 20.406], [4.822, 14.245, 20.304], [7.826, 12.655, 20.369], [4.72, 17.611, 20.448], [7.826, 15.836, 20.37], [8.748, 4.478, 23.047], [5.857, 2.851, 23.047], [8.748, 7.734, 23.047], [5.857, 6.106, 23.047], [8.748, 10.99, 23.047], [5.857, 9.362, 23.047], [8.748, 14.246, 23.047], [5.857, 12.618, 23.047], [8.748, 17.501, 23.047], [5.857, 15.873, 23.047], [4.894, 4.478, 25.616], [7.784, 2.851, 25.616], [4.894, 7.734, 25.616], [7.784, 6.106, 25.616], [4.894, 10.99, 25.616], [7.784, 9.362, 25.616], [4.894, 14.246, 25.616], [7.784, 12.618, 25.616], [4.894, 17.501, 25.616], [7.784, 15.874, 25.616]]}, "notes_on_the_results": {"warnings": ["The ceramic's top, from which the height is taken, is at its highest O, and 0.65 Å above the bare face's. Of the atoms in its outer 1 Å, 4 of 8 O have risen by 0.52 to 0.65 Å, 2 of 4 Hf have risen by 0.19 Å, 2 of 8 O have sunk by 0.36 to 0.40 Å and 3 of 4 Sr have sunk by 0.18 to 0.39 Å. The rest have kept their heights within 0.1 Å."]}, "run_times": ["search of a film's placings with PET-MAD (120 atoms): 142 s on 16 vCPUs (AMD EPYC).", "r²SCAN+rVV10 relaxation of a slab, 5 runs (40 to 120 atoms): 20 to 1,159 s each on 16 vCPUs (AMD EPYC).", "r²SCAN+rVV10 levels of a slab (120 atoms): 164 s on 16 vCPUs (AMD EPYC)."]}